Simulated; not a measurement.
{"formula": "MgTcBr6", "space_group": "P-31m", "property": "magnetocrystalline anisotropy and orbital moments", "method": {"name": "r²SCAN with spin–orbit coupling, in the projected form, by second variation", "program": "dft", "known_error": "On insulators with first-row d³ or high-spin d⁵ ions in our tests, it missed the measured anisotropy by up to 0.35 meV per magnetic atom. On eight of those in the DFT code, second variation missed by up to 0.13 meV, which was half of that crystal's measured value, and gave the wrong sign for one with a tiny anisotropy. r²SCAN has no unique form for spins that can tilt. On 60 random magnets with small cells, in the DFT code but with older PAW data and coarser k-meshes, the spin–orbit part in its multicollinear form, which we trust less, differed from the projected form's by a median of 21%, and had the other sign for 6. In the projected form, second variation came within 10% of self-consistent runs for 56 of the 58 of those that had both."}, "notes": ["These values belong to the calculated collinear order, which may well not be the real one, and another order would have others.", "With 4d and 5d ions we have set three insulators against measurements, whose sizes are uncertain by a factor of two or three. For SrRu₂O₆ and NaOsO₃ r²SCAN gave the measured easy axis, but a smaller size, by up to about five times, or fifteen with canting left out. For (NH₄)₂ReF₆, with rubidium standing in for its ammonium, it gave about twice the size that a powder's susceptibility suggests, and the other sign.", "The anisotropy is for 0 K, and includes the dipolar energy. We haven't tested the orbital moments against measurements.", "The remaining notes are on the crystal's structure and ground state.", "Without a U, the gap in r²SCAN+rVV10 of a compound with moments on an open d shell can be several times too narrow.", "r²SCAN+rVV10 can choose the wrong magnetic order, or give one to a crystal that really has none."], "values": {"anisotropy_constant_MJ_per_m3": 0.062, "anisotropy_energy_meV_per_magnetic_atom": 0.091, "easy_axis": "[0.01 −0.04 1]", "hard_axis": "[1 0.52 0]", "direction_is_clear_of_the_known_error": false, "orbital_moments_μB": {"spins along [0.01 −0.04 1]": {"Tc": 0.039, "Br": 0.005}, "spins along [−0.02 1 0.05]": {"Tc": 0.029, "Br": 0.003}}}, "structure": {"cell": {"a": 6.512, "c": 6.392}, "sites": [["Mg", "1a", 0, 0, 0], ["Tc", "1b", 0, 0, 0.5], ["Br", "6k", 0.3122, 0, 0.2658]], "relaxed_in": "r²SCAN+rVV10", "starting_structure": "a calculated one from the Alexandria database"}, "ground_state": {"method": "r²SCAN+rVV10", "program": "dft", "energy_above_hull_meV_per_atom": 25, "magnetic_order": "antiferromagnetic"}, "notes_on_the_results": {"notes": ["In the calculated order, spins are opposed in all of the Tc–Tc pairs at 6.39 Å and in 2/3 at 6.51 Å. The real crystal's pattern can be another.", "Spin–orbit coupling is added to the collinear state by second variation. In r²SCAN the spin moments within atomic spheres are Tc ±2.18, Br ±0.03 μB. Without spin–orbit coupling, and on a rough k-mesh, the gap is about 1.7 eV.", "The easiest direction comes out as [0.01 −0.04 1]. Spins along [−0.02 1 0.05] cost 0.091 meV per magnetic atom more, and along [1 0.52 0], the hardest, 0.097. The barrier between the first two is K = 0.062 MJ/m³, to within about 0.001 from the k-points and their smearing. In our tests on insulators semilocal functionals have missed by as much as this K, so which direction is easiest is in some doubt. The order has less symmetry than the crystal, and this is for the domain whose spins are reversed by the shortest step along a and kept by that along b.", "In meV per magnetic atom, the energy along [−0.02 1 0.05] less that along [0.01 −0.04 1] is made of +0.096 from spin–orbit coupling in second variation and −0.004 from the dipolar fields between the atoms (without a sample's shape). Half the change in each element's spin–orbit energy is Mg +0.000, Tc −0.107, Br +0.205. That splits what two elements cause together equally between them, and would add up to the first part if second order were exact.", "Orbital moments are means over a site's atoms, projected on orthogonalised (Löwdin) atomic orbitals, in second variation, and positive where parallel to the atom's spin.", "The dipolar part is summed over the spin density of the run without spin–orbit coupling. It leaves out each atom's field on itself, taking an atom to be all the points that lie nearest to it. With touching spheres as the atoms, it would be −0.005 meV per magnetic atom, in place of −0.004.", "In its projected form, r²SCAN sees the spin density only along the direction that is being tested, so a tilt of the spins away from that direction has no exchange field.", "The finest k-mesh has 144 points, with a smearing of 0.05 eV. The directions are compared by their free energies at that smearing. The PAW data and the cutoff, of 528 eV, are the defaults of the DFT code.", "The remaining notes are on the crystal's structure and ground state.", "The crystal's relaxation began in space group C2/m with 8 atoms in the primitive cell, and ended within 0.03 Å of the higher symmetry of space group P-31m."]}, "run_times": {"this_property": ["r²SCAN single point (16 atoms, 18 k-points, spin-polarised): 32 s on 4 vCPUs (Intel Xeon).", "NumPy and SciPy, dipolar sum over the spin density: 18 s on 4 vCPUs (Intel Xeon).", "r²SCAN single point with force-theorem magnetic anisotropy, continued from the converged state, 2 runs (16 atoms, 18 k-points, spin-polarised): 1.7 min and 5.1 min (144-point k-mesh for the non-self-consistent bands) on 4 vCPUs (Intel Xeon).", "Together these used 31 vCPU-minutes."]}}